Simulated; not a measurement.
{"formula": "TiPt5Si", "space_group": "P4/mmm", "property": "band gap", "method": {"name": "HSE06, without phonons or spin–orbit coupling", "program": "dft", "known_error": "In our tests HSE06 closed several narrow gaps, of up to 0.3 eV, and an optical one of 0.75 eV. A zero can also be false where the real crystal has a lower symmetry."}, "values": {"band_gap_eV": 0.0, "band_gap_with_spin_orbit_eV": null}, "structure": {"cell": {"a": 3.949, "c": 6.827}, "sites": [["Ti", "1a", 0, 0, 0], ["Pt", "1c", 0.5, 0.5, 0], ["Pt", "4i", 0, 0.5, 0.2844], ["Si", "1d", 0.5, 0.5, 0.5]], "relaxed_in": "r²SCAN", "starting_structure": "a guess, made by putting other elements into another crystal's structure, and relaxing or resizing it with learned potentials"}, "ground_state": {"method": "r²SCAN", "program": "dft", "energy_above_hull_meV_per_atom": 0, "band_gap_eV": 0.0, "band_gap_with_spin_orbit_eV": 0.0, "magnetic_order": "none"}, "notes_on_the_results": {"notes": ["HSE06 with spin–orbit coupling wasn't run, since so plain a metal would have no gap with it either."]}, "run_times": {"this_property": ["HSE06 single point with band energies (7 atoms, 128 k-points, bands at 5 k-points): 55 s on 16 vCPUs (AMD EPYC)."]}}